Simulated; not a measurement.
{"formula": "Sr2CrO4", "space_group": "Pna2_1", "property": "surface energy and band edges", "of": {"face": "(1 0 0)", "terminations": ["SrO, with Sr at 0.13 Å beneath it as cut", "SrO, with CrO at 0.27 Å beneath it as cut"]}, "method": {"name": "r²SCAN+U (U = 1 eV on Cr) on a slab, with HSE06 for the band edges that are marked so", "program": "dft"}, "notes": ["The cut breaks 18.9 Sr–O (2.46 to 2.89 Å) and 1.7 Cr–O (1.77 Å) bonds per nm², besides 1.7 Sr–O (3.53 Å) contacts, for the two new faces together.", "The slab's two sides differ, so its energy and stress are their means, and any pair of numbers is in the order of the terminations.", "The slab is bare and stoichiometric. A learned potential (PET-OMat) chose its cut and starting positions, from which r²SCAN+U relaxed it, with its middle held.", "The remaining notes are on the crystal's structure and ground state.", "In our tests on oxides, the gap in r²SCAN with a U missed measured ones by 0.5 eV on average, and was about as often too wide as too narrow.", "r²SCAN+U can choose the wrong magnetic order, or give one to a crystal that really has none."], "caution": "Some of these results are doubtful; see the notes after them.", "values": {"mean_surface_energy_J_per_m2": null, "ionisation_energy_eV": null, "electron_affinity_eV": null}, "structure": {"cell": {"a": 14.157, "b": 5.809, "c": 10.014}, "sites": [["Sr", "4a", 0.0477, 0.2282, 0], ["Sr", "4a", 0.1199, 0.1908, 0.3641], ["Sr", "4a", 0.1301, 0.7219, 0.7755], ["Sr", "4a", 0.2048, 0.6903, 0.1389], ["Cr", "4a", 0.0245, 0.2755, 0.65], ["Cr", "4a", 0.2286, 0.6954, 0.4917], ["O", "4a", 0.0129, 0.054, 0.7671], ["O", "4a", 0.0302, 0.475, 0.22], ["O", "4a", 0.0453, 0.7798, 0.0056], ["O", "4a", 0.1225, 0.8422, 0.5258], ["O", "4a", 0.1386, 0.3634, 0.5996], ["O", "4a", 0.1997, 0.14, 0.135], ["O", "4a", 0.2061, 0.445, 0.9295], ["O", "4a", 0.2558, -0.0007, 0.8579]], "relaxed_in": "r²SCAN+U (U = 1 eV on Cr)", "starting_structure": "a measured one from the Crystallography Open Database", "slab": {"atoms": 112, "thickness_A": 28.3, "surface_cell": {"a": 5.81, "b": 10.01, "gamma": 90.0}}}, "ground_state": {"method": "r²SCAN+U", "program": "dft", "energy_above_hull_meV_per_atom": 0, "magnetic_order": "antiferromagnetic", "kind_of_order_is_decided_in_this_method": false}, "notes_on_the_results": {"notes": ["The slab, or the cell that it's set against, may not have kept the crystal's state of spins and orbitals, since the slab has under a quarter of that cell's gap. So its figures are unreliable, and none is given as a value.", "In the slab's middle, the orbitals that have a U started from the crystal's own filling. Near its faces they went on from a thinner slab's, which had started from that too. The free atoms were slightly shaken. Some or all of the outer Cr ions ended in another filling than the crystal's. The outer ions' other fillings weren't searched, and one may lie lower.", "The remaining notes are on the crystal's structure and ground state.", "The magnetic order is undecided, since the lowest states are too close to rank with confidence."], "on_the_method": {"known_error": "None applies, since it gives no value."}}, "run_times": {"this_property": ["The learned potential PET-OMat, first guess at the structure, which DFT may not use (56 atoms): 22 s on 4 vCPUs (AMD EPYC).", "The learned potential PET-OMat, screening and relaxations of candidate slabs, 7 runs: from 9 s (at most 96 atoms) to 19 min (at most 200 atoms, 11 faces) on 16 vCPUs (AMD EPYC), summing to 29 min.", "r²SCAN+U relaxation in a fixed cell, 12 runs (spin-polarised): from 71 s (56 atoms, 16 k-points, 6 steps) to 13 min (168 atoms, 8 k-points, cell with vacuum, 7 steps) on 16 vCPUs, summing to 49 min.", "r²SCAN+U relaxation in a fixed cell (168 atoms, 21 k-points, spin-polarised, cell with vacuum, 6 steps): 43 min on 32 vCPUs (Intel Xeon).", "r²SCAN+U single point, 22 runs (spin-polarised): from 30 s (56 atoms, 6 k-points, cell with vacuum) to 17 min (56 atoms, 320 k-points) on 16 vCPUs, summing to 87 min.", "r²SCAN+U single point, 4 runs (spin-polarised, cell with vacuum): from 14 min (112 atoms, 60 k-points) to 30 min (168 atoms, 40 k-points) on 32 vCPUs, summing to 86 min.", "r²SCAN+U single point with band energies, 3 runs (spin-polarised): from 21 s (56 atoms, 8 k-points, bands at 1 k-point) to 8.9 min (112 atoms, 15 k-points, bands at 22 k-points, cell with vacuum) on 16 vCPUs (AMD EPYC), summing to 15 min.", "r²SCAN+U single point with band energies (168 atoms, 40 k-points, bands at 22 k-points, spin-polarised, cell with vacuum): 1.9 h on 32 vCPUs (Intel Xeon).", "HSE06 single point with band energies (56 atoms, 8 k-points, bands at 2 k-points, spin-polarised): 3.4 min on 32 vCPUs (Intel Xeon).", "HSE06 single point, 2 runs (56 atoms, 6 k-points, spin-polarised, cell with vacuum): 63 to 90 min each on 16 vCPUs (AMD EPYC).", "HSE06 single point (112 atoms, 8 k-points, spin-polarised, cell with vacuum): 8.5 h on 32 vCPUs (Intel Xeon).", "Together these used 492 vCPU-hours.", "These runs were for 5 cuts of its faces together."]}}